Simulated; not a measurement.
{"formula": "MgZn3Se4", "space_group": "I-42m", "property": "point defect", "of": {"defect": "Pm on Zn's site", "site": ["Zn", "4d", 0, 0.5, 0.25]}, "method": {"name": "HSE06 supercell at one k-point, with the atoms held where r²SCAN left them after a search in PBEsol, and corrected for its size, with the 4f electrons of Pm held in the core, as many as Pm³⁺ has", "program": "VASP 6.6.1, with our DFT code for the band gap and the permittivities, and pydefect 0.10.1 for the correction", "known_error": "This sort of defect wasn't checked systematically, but donors' levels deeper than 0.1 eV were 0.3 eV from measured ones on average, and anion vacancies' 0.5 eV; any level at which the 4f shell of Pm gains or loses an electron is missing, and so is any charge that needs one."}, "notes": ["The 4f electrons of Pm are held in the core, so any band edge, level or trapping that they would bring is left out.", "Only the nearest neighbours are listed, so longer bonds may be left out.", "The remaining notes are on the crystal's structure and ground state.", "The gap in r²SCAN is typically 20 to 30% too narrow, by our tests."], "caution": "Some of these results are doubtful; see the notes after them.", "values": {"host_band_gap_eV": 2.68, "stable_charges": [1, 0], "transition_levels": [{"charges": "+1/0", "above_valence_band_eV": 2.65, "below_conduction_band_eV": 0.03, "kind": "shallow donor"}]}, "structure": {"cell": {"a": 5.739, "c": 11.464}, "sites": [["Mg", "2a", 0, 0, 0], ["Zn", "2b", 0, 0, 0.5], ["Zn", "4d", 0, 0.5, 0.25], ["Se", "8i", 0.2422, 0.2422, 0.3718]], "relaxed_in": "r²SCAN", "starting_structure": "a calculated one from the Alexandria database"}, "ground_state": {"method": "r²SCAN", "program": "our DFT code", "energy_above_hull_meV_per_atom": 11, "magnetic_order": "none"}, "notes_on_the_results": {"notes": ["Charges from +1 to −1 were calculated, in a supercell of 48 atoms whose images lie 10.7 Å apart. There, at one mean-value k-point, away from Γ, VASP relaxed eleven defect structures with PBEsol, and then, with r²SCAN, the best at each charge that the defect held. A relaxation stops, often at its first step in the second functional, once it is predicted to gain under 4 meV more in the first or 8 meV in the second, and that gain is counted. One that runs out of steps may have up to 50 meV left. The size correction (after Kumagai and Oba) uses a static permittivity of 8.7. Of two sites it is on the one that is lowest at a charge of +1, by 0.15 eV in PBEsol. Its other charges were started only there, and on another site its levels may differ.", "VASP then ran HSE06 on three of the defect's structures and on the perfect cell, with the atoms held. Those are the states that were stable in r²SCAN or might become so, and the hybrid hasn't tested any other charge. The valence-band top is the perfect cell's highest level, moved by r²SCAN's step from its k-point to the true top, and the gap of 2.7 eV is HSE06's by our DFT code.", "As the Fermi level rises through the gap, the defect's charge goes from +1 to 0. (+1/0) is shallow: no deeper state of its electron was found, and a hydrogen-like model with a calculated band mass of 0.16 free-electron masses binds it by roughly 0.029 eV. No negative state was found to be stable in the gap (though the crossing (+1/−1) lies only 0.32 eV inside the conduction band).", "Counting from the valence-band top, the study from r²SCAN's energies, in the same gap, has (+1/0) shallow, about 0.029 eV from the conduction-band bottom by a hydrogen-like model.", "At a charge of +1, it has 4 Se at 2.77 Å, where Zn had 4 Se at 2.46 Å.", "A shallow level's depth isn't the hybrid's own, since the model takes its mass and permittivity from the study in r²SCAN. HSE06 often makes so wide a gap too narrow, by a few tenths of an eV or, in the widest, by over 2 eV, so levels may lie further from one edge or both than is given, and one just inside the true gap may be missed."]}, "run_times": {"this_property": ["Our DFT code, r²SCAN single point (8 atoms, 75 k-points): 8 s on 4 vCPUs (Intel Xeon 6975P-C).", "Our DFT code, HSE06 single point with band energies (8 atoms, 75 k-points, bands at 1 k-point): 45 s on 16 vCPUs (Intel Xeon).", "Our DFT code, r²SCAN single point with band energies (8 atoms, 5×5×5 k-mesh, bands at 4 k-points): 6 s on 4 vCPUs (Intel Xeon 6975P-C).", "Our DFT code, r²SCAN DFPT Γ-point phonons, permittivity and Born charges with their ground state (8 atoms, 75 k-points, further k-points of its own for the field's response): 2.3 min on 4 vCPUs (Intel Xeon Platinum 8488C).", "pydefect, finite-size charge corrections, 13 runs: 2 s each on 4 vCPUs, summing to 26 s.", "Its runs, timed or not, include those on the perfect crystal, and the semilocal search for the defect's structures."]}}